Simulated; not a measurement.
{"formula": "Tl2CdBr3Cl", "space_group": "Immm", "property": "spin–orbit splittings at the band edges", "method": {"name": "r²SCAN with spin–orbit coupling", "program": "dft", "known_error": "In our tests on 11 semiconductors with no atom heavier than tellurium, r²SCAN's split-off energies were typically 5% under the measured ones (in Carrier and Wei, arXiv:cond-mat/0403409), while its gaps are usually too narrow, and its spin splittings have had only one test against measurement (Sakano et al., arXiv:1205.3005)."}, "notes": ["The bands, and so the gap, were made self-consistent with spin–orbit coupling, with no atom moved.", "The crystal has an inversion, which with time reversal keeps every level twofold, so no band's spins are split.", "Coordinates of k are in the reciprocal axes of the conventional cell.", "The remaining notes are on the crystal's structure and ground state.", "Without spin–orbit coupling, the gap in r²SCAN+rVV10 of a halide of Tl or Pb is typically about 10% too narrow.", "With spin–orbit coupling a gap in r²SCAN+rVV10 is usually too narrow, so it needn't be nearer the real one than the gap without."], "structure": {"cell": {"a": 5.143, "b": 5.379, "c": 16.378}, "sites": [["Tl", "4i", 0, 0, 0.3614], ["Cd", "2a", 0, 0, 0], ["Br", "2d", 0.5, 0, 0.5], ["Br", "4i", 0, 0, 0.1677], ["Cl", "2b", 0, 0.5, 0.5]], "relaxed_in": "r²SCAN+rVV10", "starting_structure": "a calculated one from the Alexandria database"}, "values": {"r²SCAN_gap_without_the_coupling_eV": 2.69, "r²SCAN_gap_with_the_coupling_eV": 2.59, "valence_top_at": "near k = (0.45, 0, 0.01)", "conduction_bottom_at": "Γ", "valence_spin_splitting_meV": 0, "valence_spin_splitting_coefficient_α_eV_Å": 0, "conduction_spin_splitting_meV": 0, "conduction_spin_splitting_coefficient_α_eV_Å": 0}, "ground_state": {"method": "r²SCAN+rVV10", "program": "dft", "energy_above_hull_meV_per_atom": 56, "magnetic_order": "none"}, "notes_on_the_results": {"notes": ["Without the coupling, neither edge is a threefold level that lies clear of the other bands, so no split-off energy is given."]}, "run_times": {"this_property": ["r²SCAN single point, 2 runs (7 atoms): 6 s (36 k-points) and 14 s (200 k-points) on 4 vCPUs (Intel Xeon).", "r²SCAN single point with band energies, 2 runs (7 atoms, 36 k-points): 10 s (bands at 30 k-points) and 25 s (bands at 63 k-points) on 4 vCPUs (Intel Xeon).", "r²SCAN+SOC single point with band energies (7 atoms, 36 k-points, with a search for the band edges over many further k-points): 7 s on 16 vCPUs (Intel Xeon).", "Together these used 5.5 vCPU-minutes."]}}